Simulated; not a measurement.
{"formula": "Nd2NCl2F", "space_group": "Ibam", "property": "electric field gradients and quadrupole couplings", "method": {"name": "r²SCAN", "program": "our DFT code", "known_error": "In our tests on 74 crystals, 83 quadrupole couplings of various elements lay typically 10% from the measured ones, and within 25% four times in five, though small ones can be far off."}, "notes": ["The gradients are for atoms at rest. Vzz is the tensor's principal value of largest size. A coupling is the size of eQVzz/h, for the isotope's tabulated quadrupole moment Q (Stone, IAEA, INDC(NDS)-0833, 2021).", "Any hyperfine field from the 4f moments of Nd is left out.", "The remaining notes are on the crystal's structure and ground state.", "Nd is calculated as trivalent, with its 4f electrons held in the core, so their moment and levels are left out. Its PAW file is pslibrary's, regenerated with an added f projector that was set by agreement with VASP.", "The gap in r²SCAN is usually too narrow, but the 4f levels that are left out, above all Pr's and Tb's, can really lie inside a wide gap, and make the real one narrower still."], "caution": "Some of these results are doubtful; see the notes after them.", "structure": {"cell": {"a": 5.822, "b": 13.546, "c": 5.885}, "sites": [["Nd", "8j", 0.2171, 0.0904, 0], ["N", "4a", 0, 0, 0.25], ["Cl", "8j", 0.2233, 0.3146, 0], ["F", "4b", 0.5, 0, 0.25]], "relaxed_in": "r²SCAN", "starting_structure": "a calculated one, made by putting other elements into a structure from the Materials Project or the Crystallography Open Database and relaxing it with the learned potential PET-OMat"}, "values": {"sites": {"Nd": {"Vzz_1e21_V_per_m2": null}, "N": {"Vzz_1e21_V_per_m2": 0.84, "asymmetry": 0.63, "isotope": "14N", "quadrupole_coupling_size_MHz": 0.417, "highest_NQR_line_MHz": 0.379}, "Cl": {"Vzz_1e21_V_per_m2": 0.87, "asymmetry": 0.33, "Vzz_axis": "towards a neighbouring Nd", "isotope": "35Cl", "quadrupole_coupling_size_MHz": 1.72, "highest_NQR_line_MHz": 0.876}, "F": {"Vzz_1e21_V_per_m2": -1.34, "asymmetry": 0.97}}}, "ground_state": {"method": "r²SCAN", "program": "our DFT code", "energy_above_hull_meV_per_atom": 0, "magnetic_order_without_4f_moments": "none"}, "notes_on_the_results": {"notes": ["In 10²¹ V/m², Vzz comes out as +14.9 (asymmetry 0.59) at Nd. That isn't given as a value, since the 4f electrons are frozen as a round shell, which leaves out their own gradient.", "By Löwdin's projections, Cl's p orbital along the axis of Vzz holds 1.83 electrons, and the two across it 1.84 each on average. These counts move charge from anions to cations, so they compare only between sites with like neighbours, and to about 0.03 electron. In our tests an imbalance of under 0.2 electron followed the gradient poorly.", "Where the asymmetry is near 1, Vzz's sign and axis say little."]}, "run_times": {"this_property": ["Our DFT code, r²SCAN single point with electric field gradients (12 atoms, 200 k-points): 24 s on 4 vCPUs (Intel Xeon).", "Our DFT code, r²SCAN single point (12 atoms, 200 k-points): 19 s on 4 vCPUs (Intel Xeon).", "Together these used 2.9 vCPU-minutes."]}}